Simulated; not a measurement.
{"formula": "SrCaAg2Cl6", "space_group": "R3", "property": "spin–orbit splittings at the band edges", "method": {"name": "r²SCAN with spin–orbit coupling", "program": "dft", "known_error": "In our tests on 11 semiconductors with no atom heavier than tellurium, r²SCAN's split-off energies were typically 5% under the measured ones (in Carrier and Wei, arXiv:cond-mat/0403409), while its gaps are usually too narrow, and its spin splittings have had only one test against measurement (Sakano et al., arXiv:1205.3005)."}, "notes": ["The bands, and so the gap, were made self-consistent with spin–orbit coupling, with no atom moved.", "The remaining notes are on the crystal's structure and ground state.", "r²SCAN+rVV10 puts Cu's and Ag's filled d levels too high, so such a compound's gap is typically 1 to 2 eV too narrow, and can close."], "structure": {"cell": {"a": 6.932, "c": 18.966}, "sites": [["Ag", "3a", 0, 0, 0], ["Ag", "3a", 0, 0, 0.4943], ["Sr", "3a", 0, 0, 0.1947], ["Ca", "3a", 0, 0, 0.6906], ["Cl", "9b", 0.0213, 0.3125, 0.5971], ["Cl", "9b", 0.0146, 0.6657, 0.7611]], "relaxed_in": "r²SCAN+rVV10", "starting_structure": "a calculated one from the Alexandria database"}, "values": {"r²SCAN_gap_without_the_coupling_eV": 3.12, "r²SCAN_gap_with_the_coupling_eV": 3.09, "valence_top_at": "Γ", "conduction_bottom_at": "Γ", "valence_spin_splitting_meV": 0, "valence_spin_splitting_coefficient_α_eV_Å": 0.07, "conduction_spin_splitting_meV": 0, "conduction_spin_splitting_coefficient_α_eV_Å": "under 0.05"}, "ground_state": {"method": "r²SCAN+rVV10", "program": "dft", "energy_above_hull_meV_per_atom": 46, "magnetic_order": "none"}, "notes_on_the_results": {"notes": ["Without the coupling, neither edge is a threefold level that lies clear of the other bands, so no split-off energy is given.", "Spins at the valence edge: the band's two branches lie within 1 meV of each other. Near Γ they part by 2αk, with a linear coefficient α of 0.07 eV Å along [0 0 1] and 0.06 across it. The spins keep mostly to one axis, along [0 0 1]. Their component along it makes up 100% of their squared length, with each direction of k weighted by its splitting squared. But the spin–orbit field that splits the branches keeps less to one axis than the spins do, since they follow it more fully along some axes than along others. The field's share, which is the largest α² over the sum of α² along α's three principal axes, is 43%, and counts as the overall share. Rashba's pattern makes up 0% of the spins' squared length, with the same weights.", "Spins at the conduction edge: the band's two branches lie within 1 meV of each other. Near Γ they have no splitting that is linear in k, or one with a coefficient under 0.05 eV Å. The fit gives about 0.005, which is too small to be resolved here."]}, "run_times": {"this_property": ["r²SCAN single point, 2 runs (10 atoms): 8 s (50 k-points) and 16 s (162 k-points) on 4 vCPUs (Intel Xeon).", "r²SCAN single point with band energies, 2 runs (10 atoms, 50 k-points): 11 s (bands at 10 k-points) and 12 s (bands at 40 k-points) on 4 vCPUs.", "r²SCAN+SOC single point with band energies (10 atoms, 50 k-points, with a search for the band edges over many further k-points): 17 s on 16 vCPUs (AMD EPYC).", "Together these used 7.7 vCPU-minutes."]}}